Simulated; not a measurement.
{"formula": "CsPaP2", "space_group": "R-3m", "property": "effective masses", "method": {"name": "r²SCAN+rVV10 without spin–orbit coupling or phonons, as the bare bands' conductivity masses, averaged over each edge's carriers at 300 K", "program": "The DFT code and BoltzTraP2 26.3.1"}, "notes": ["A carrier's mass is the harmonic mean over directions.", "The distance to the next band is the least at one k-point, among the states within 0.1 eV of the edge.", "In reality an actinide's 5f bands are much changed by spin–orbit coupling and by correlation, which are left out, so the figures for any edge that is made of them are only a rough guide.", "Coordinates of k are in the reciprocal axes of the conventional cell.", "The remaining notes are on the crystal's structure and ground state.", "Few compounds of Pa have been made, so a missing competing phase is likelier than usual.", "The gap in r²SCAN+rVV10 is typically 20 to 30% too narrow, by our tests.", "With spin–orbit coupling a gap in r²SCAN+rVV10 is usually too narrow, so it needn't be nearer the real one than the gap without."], "caution": "Some of these results are doubtful; see the notes after them.", "structure": {"cell": {"a": 4.17, "c": 24.366}, "sites": [["Cs", "3a", 0, 0, 0], ["Pa", "3b", 0, 0, 0.5], ["P", "6c", 0, 0, 0.2226]], "relaxed_in": "r²SCAN+rVV10", "starting_structure": "a calculated one from the Alexandria database"}, "values": {"electron_mass_mₑ": 6.3, "electron_masses_by_direction_mₑ": {"in the ab plane": 7.4, "along c": 4.9}, "electron_density_of_states_mass_mₑ": 16, "effective_density_of_conduction_states_at_300_K_per_cm3": 1.6e+21, "conduction_bottom_at": "near k = (0.17, 0, 1.42)", "distance_to_the_next_conduction_band_eV": 0.08, "hole_mass_mₑ": 1.3, "hole_masses_by_direction_mₑ": {"in the ab plane": 1.1, "along c": 2.3}, "hole_density_of_states_mass_mₑ": 9.0, "effective_density_of_valence_states_at_300_K_per_cm3": 6.8e+20, "valence_top_at": "near k = (0.22, 0.13, 1.16)", "distance_to_the_next_valence_band_eV": 0.18}, "ground_state": {"method": "r²SCAN+rVV10", "program": "dft", "energy_above_hull_meV_per_atom": 0, "magnetic_order": "none"}, "notes_on_the_results": {"notes": ["HSE06 puts the conduction bottom at zone-boundary point k = (0, 0.5, 1), so the electrons' masses may differ from these."], "on_the_method": {"known_error": "We have no test on bands as narrow as its electrons', whose masses depend strongly on the functional, and whose real carriers often hop as small polarons."}}, "run_times": {"this_property": ["r²SCAN+rVV10 single point with band energies, 7 runs (4 atoms, 100 k-points): from 3 s (bands at 10 k-points) to 15 s (bands at 320 k-points) on 4 vCPUs, summing to 64 s.", "BoltzTraP2, band interpolation and Boltzmann transport (4 atoms, 8 bands, 563 irreducible k-points): 29 s on 4 vCPUs (AMD EPYC).", "Together these used 6.2 vCPU-minutes."]}}